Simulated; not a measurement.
{"formula": "LaFe6Sn6", "space_group": "P6/mmm", "property": "orbital make-up of the electronic states", "method": {"name": "r²SCAN, with Löwdin's projections of the states", "program": "our DFT code", "known_error": "In our tests on 61 crystals, our DFT code and VASP agreed within 0.05 eV on a centre and 1 point on a share nine times in ten, but another choice of orbitals often changes a share by 10 to 60% of itself, and typically moves a centre by 0.1 eV, or by 0.3 for an early metal's d and 0.7 for a metal's p."}, "notes": ["Our DFT code projects the states on free atoms' orbitals, made orthogonal by Löwdin's method, and our own script averages over energy, so counts and shares are approximate.", "A shell's centre is the mean energy of the middle 80% of its filled states, over all its element's atoms, and its marks are the means around their 10% and 90% points. Its count includes its share of the bonds, so a formally empty shell has one too.", "Energies are from the Fermi level, and states are counted down to −12 eV, or −17 for La 5d, Sn 5s and Sn 5p. A shell may have gaps between its marks, so its centre is a mean and needn't be a level. Weight in a distant band can pull a mark far out, and the centre too.", "Densities of states are of both spins, and are converged to about 5%, except beside narrow peaks and in dips. Those at the Fermi level are averaged over about 0.1 eV, so beside a steep edge they take in its tail.", "The rest of the states lies in shells that aren't named, such as most elements' outer s, or in no orbital, as between the atoms. Most metals' empty p shells aren't projected on, so their neighbours' counts and shares take in part of that weight.", "The d shell of La is wide enough to take in part of the neighbours' states, so its weight in the filled states and at the Fermi level can be too high.", "The f shell of La is empty in the free atom, so its count is mixed in from other states, and its weight in the filled states and at the Fermi level depends much on the projection.", "These states are calculated without spin–orbit coupling, which would split Sn 5p.", "The remaining notes are on the crystal's structure and ground state.", "r²SCAN puts the magnetic metals Cr, Fe and Co too low in energy beside many of their compounds, so one that has been made can seem unstable, most of all where that element is among its competing phases. r²SCAN puts grey tin, the reference for Sn, about 0.1 eV per atom too far below white tin, the metal (against the real difference in Mehl et al., arXiv:2010.07168). So a metal's formation energy can be about 0.1 eV too high for each Sn atom, as our fit to measured intermetallics also finds, with a wide scatter. That changes its energy above the hull only where elemental Sn is a competing phase.", "r²SCAN can give a metal moments that are too large, or that the real one lacks, and can choose the wrong order."], "structure": {"cell": {"a": 5.497, "c": 9.079}, "sites": [["La", "1a", 0, 0, 0], ["Fe", "6i", 0.5, 0, 0.2472], ["Sn", "2c", "1/3", "2/3", 0], ["Sn", "2d", "1/3", "2/3", 0.5], ["Sn", "2e", 0, 0, 0.3416]], "relaxed_in": "r²SCAN", "starting_structure": "a guess, made by putting other elements into a known structure and scaling its cell"}, "values": {"filled_shells": {"La 5d": {"electrons_per_atom": 2.8, "centre_eV": -2.98, "lower_mark_eV": -8.0, "upper_mark_eV": -0.7}, "La 4f": {"electrons_per_atom": 0.2, "centre_eV": -2.09, "lower_mark_eV": -5.2, "upper_mark_eV": -0.4}, "Fe 3d": {"electrons_per_atom": 6.7, "centre_eV": -2.89, "lower_mark_eV": -4.5, "upper_mark_eV": -1.0}, "Sn 5s": {"electrons_per_atom": 1.4, "centre_eV": -7.78, "lower_mark_eV": -10.4, "upper_mark_eV": -3.1}, "Sn 5p": {"electrons_per_atom": 2.9, "centre_eV": -3.53, "lower_mark_eV": -7.6, "upper_mark_eV": -1.0}}, "states_at_the_fermi_level_per_eV_per_atom": 0.51, "mean_states_per_eV_per_atom_in_ranges_from_the_fermi_level": {"−1.5 to 0 eV": 0.7, "−0.3 to 0 eV": 0.38, "0 to 0.3 eV": 0.69, "0 to 1.5 eV": 0.85}, "shares_at_the_fermi_level_percent": {"Fe 3d": 67, "Sn 5p": 15, "La 5d": 8, "Sn 5s": 3, "La 4f": 1, "the rest": 6}, "states_at_the_fermi_level_per_eV_per_atom_of_its_element": {"La 5d": 0.52, "La 4f": 0.075, "Fe 3d": 0.73, "Sn 5s": 0.036, "Sn 5p": 0.17}}, "ground_state": {"method": "r²SCAN", "program": "our DFT code", "energy_above_hull_meV_per_atom": 125, "magnetic_order": "antiferromagnetic"}, "notes_on_the_results": {"notes": ["Within 1.5 eV of the Fermi level the density of states, per eV and atom and averaged over about 0.1 eV, is highest (1.55) at +1.20 eV. Within 1.5 eV of the Fermi level it is lowest (0.31) at −0.25 eV."]}, "run_times": {"this_property": ["Our DFT code, r²SCAN single point with density of states (26 atoms, 192 k-points, 784-point k-mesh for the density of states, spin-polarised): 92 s on 16 vCPUs (AMD EPYC)."]}}